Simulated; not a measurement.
{"formula": "Rb3SBr", "space_group": "Pnma", "property": "spin–orbit splittings at the band edges", "method": {"name": "r²SCAN with spin–orbit coupling", "program": "dft", "known_error": "In our tests on 11 semiconductors with no atom heavier than tellurium, r²SCAN's split-off energies were typically 5% under the measured ones (in Carrier and Wei, arXiv:cond-mat/0403409), while its gaps are usually too narrow, and its spin splittings have had only one test against measurement (Sakano et al., arXiv:1205.3005)."}, "notes": ["The bands, and so the gap, were made self-consistent with spin–orbit coupling, with no atom moved.", "The crystal has an inversion, which with time reversal keeps every level twofold, so no band's spins are split.", "The remaining notes are on the crystal's structure and ground state.", "The gap in r²SCAN+rVV10 is typically 20 to 30% too narrow, by our tests."], "values": {"r²SCAN_gap_without_the_coupling_eV": 2.2, "r²SCAN_gap_with_the_coupling_eV": 2.2, "valence_top_at": "Γ", "conduction_bottom_at": "Γ", "valence_spin_splitting_meV": 0, "valence_spin_splitting_coefficient_α_eV_Å": 0, "conduction_spin_splitting_meV": 0, "conduction_spin_splitting_coefficient_α_eV_Å": 0}, "structure": {"cell": {"a": 8.46, "b": 4.965, "c": 18.077}, "sites": [["Rb", "4c", 0.0124, 0.25, 0.0952], ["Rb", "4c", 0.1375, 0.25, 0.712], ["Rb", "4c", 0.3667, 0.25, 0.952], ["S", "4c", 0.2655, 0.25, 0.5497], ["Br", "4c", 0.1508, 0.25, 0.2985]], "relaxed_in": "r²SCAN+rVV10", "starting_structure": "a calculated one from the Alexandria database"}, "ground_state": {"method": "r²SCAN+rVV10", "program": "dft", "energy_above_hull_meV_per_atom": 34, "magnetic_order": "none"}, "notes_on_the_results": {"notes": ["Without the coupling, neither edge is a threefold level that lies clear of the other bands, so no split-off energy is given."]}, "run_times": {"this_property": ["r²SCAN single point, 2 runs (20 atoms): 14 s (12 k-points) and 38 s (48 k-points) on 4 vCPUs (Intel Xeon).", "r²SCAN single point with band energies (20 atoms, 12 k-points, bands at 36 k-points): 17 s on 16 vCPUs (Intel Xeon).", "r²SCAN single point with band energies (20 atoms, 12 k-points, bands at 4 k-points): 16 s on 4 vCPUs (Intel Xeon).", "r²SCAN+SOC single point with band energies (20 atoms, 12 k-points, with a search for the band edges over many further k-points): 37 s on 16 vCPUs (Intel Xeon).", "Together these used 19 vCPU-minutes."]}}